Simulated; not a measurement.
{"formula": "BiMnPa2O8", "space_group": "I-4", "property": "orbital make-up of the electronic states", "method": {"name": "r²SCAN, with Löwdin's projections of the states", "program": "our DFT code", "known_error": "In our tests on 61 crystals, our DFT code and VASP agreed within 0.05 eV on a centre and 1 point on a share nine times in ten, but another choice of orbitals often changes a share by 10 to 60% of itself, and typically moves a centre by 0.1 eV, or by 0.3 for an early metal's d and 0.7 for a metal's p."}, "notes": ["Our DFT code projects the states on free atoms' orbitals, made orthogonal by Löwdin's method, and our own script averages over energy, so counts and shares are approximate.", "A shell's centre is the mean energy of the middle 80% of its filled states, over all its element's atoms, and its marks are the means around their 10% and 90% points. Its count includes its share of the bonds, so a formally empty shell has one too.", "What a shell has below the lowest energy that is counted, as in the 2s bands of N, O and F, is left out, so its count can be short.", "Energies are from the valence-band top, and states are counted down to −12 eV, or −17 for Bi 6s. A shell may have gaps between its marks, so its centre is a mean and needn't be a level. Weight in a distant band can pull a mark far out, and the centre too.", "In reality the 5f states of Pa are much changed by spin–orbit coupling and by correlation, which are left out, so their figures are only a rough guide.", "The shares of the highest filled and the lowest empty state are means over any states that are degenerate with them. Those within 0.3 eV can differ, since a flatter band nearby can outweigh that state.", "The rest of the states lies in shells that aren't named, such as most elements' outer s, or in no orbital, as between the atoms. Most metals' empty p shells aren't projected on, so their neighbours' counts and shares take in part of that weight.", "The d shell of Pa is wide enough to take in part of the neighbours' states, so its weight in the filled states can be too high.", "These states are calculated without spin–orbit coupling, which would split Bi 6p.", "The remaining notes are on the crystal's structure and ground state.", "Few compounds of Pa have been made, so a missing competing phase is likelier than usual.", "r²SCAN can choose the wrong magnetic order, or give one to a crystal that really has none."], "caution": "The crystal's structure or ground state is in some doubt; see the notes after the results.", "values": {"filled_shells": {"Bi 6s": {"electrons_per_atom": 1.8, "centre_eV": -8.23, "lower_mark_eV": -10.9, "upper_mark_eV": -1.1}, "Bi 6p": {"electrons_per_atom": 1.1, "centre_eV": -4.89, "lower_mark_eV": -5.9, "upper_mark_eV": -2.9}, "Mn 3d": {"electrons_per_atom": 4.9, "centre_eV": -2.76, "lower_mark_eV": -4.9, "upper_mark_eV": -0.4}, "Pa 6d": {"electrons_per_atom": 1.5, "centre_eV": -4.51, "lower_mark_eV": -5.9, "upper_mark_eV": -2.4}, "Pa 5f": {"electrons_per_atom": 1.4, "centre_eV": -3.0, "lower_mark_eV": -4.9, "upper_mark_eV": -1.2}, "O 2p": {"electrons_per_atom": 4.7, "centre_eV": -3.33, "lower_mark_eV": -5.3, "upper_mark_eV": -1.5}}, "shares_within_0.3_eV_of_the_valence_band_top_percent": {"O 2p": 45, "Mn 3d": 43, "Pa 5f": 5, "Pa 6d": 2, "Bi 6s": 1, "the rest": 4}, "shares_within_0.3_eV_of_the_conduction_band_bottom_percent": {"Mn 3d": 51, "O 2p": 30, "Pa 5f": 12, "Pa 6d": 2, "the rest": 4}, "shares_of_the_highest_filled_state_percent": {"O 2p": 53, "Mn 3d": 36, "Pa 5f": 3, "Bi 6s": 3, "Pa 6d": 1, "the rest": 4}, "shares_of_the_lowest_empty_state_percent": {"Mn 3d": 53, "O 2p": 29, "Pa 5f": 9, "Pa 6d": 5, "Bi 6p": 1, "the rest": 4}, "other_spins_edge_below_the_valence_band_top_eV": 0.59, "other_spins_edge_above_the_conduction_band_bottom_eV": 1.56, "top_and_bottom_have_opposite_spins": false}, "structure": {"cell": {"a": 5.403, "c": 10.886}, "sites": [["Bi", "2a", 0, 0, 0], ["Mn", "2c", 0, 0.5, 0.25], ["Pa", "2b", 0, 0, 0.5], ["Pa", "2d", 0, 0.5, 0.75], ["O", "8g", 0.1886, 0.2938, 0.5936], ["O", "8g", 0.2056, 0.2615, 0.3343]], "relaxed_in": "r²SCAN", "starting_structure": "a calculated one from the Alexandria database"}, "ground_state": {"method": "r²SCAN", "program": "our DFT code", "energy_above_hull_meV_per_atom": 113, "magnetic_order": "ferromagnetic", "kind_of_order_is_decided_in_this_method": false}, "notes_on_the_results": {"notes": ["The remaining notes are on the crystal's structure and ground state.", "The magnetic order is undecided, since the lowest states are too close to rank with confidence.", "The gap depends on the order: in r²SCAN and on the same k-points, another state, with opposed spins and no net moment, has a gap that is 0.20 eV wider.", "Without a U, the gap in r²SCAN of a compound with moments on an open d shell can be several times too narrow."]}, "run_times": {"this_property": ["Our DFT code, r²SCAN single point with density of states (12 atoms, 6×6×6 k-mesh, 12×12×12 k-mesh for the density of states, spin-polarised): 34 s on 16 vCPUs (AMD EPYC)."]}}